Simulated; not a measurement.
{"material": "Al₀.₉₃₇₅Ga₀.₀₆₂₅N/Al₀.₁₈₇₅Ga₀.₈₁₂₅N on GaN(0001)", "family": "junctions of wurtzite nitrides and oxides", "design": {"substrate": "GaN", "face": "0001", "first": "Al0.9375Ga0.0625N", "second": "Al0.1875Ga0.8125N"}, "junction": "Al₀.₉₃₇₅Ga₀.₀₆₂₅N/Al₀.₁₈₇₅Ga₀.₈₁₂₅N on GaN(0001)", "substrate": "GaN", "face": "0001", "method": "VASP. Each layer is strained to the substrate's lattice and relaxed in r²SCAN+rVV10. Its band edges are HSE06's, plus the shift that spin–orbit coupling gives the valence edge in r²SCAN. A superlattice of the two, relaxed in r²SCAN, lines them up. An alloy's conduction edge is the centre of its lowest unfolded valley.", "check_against_measurements": {"summary": "Against ten measured wurtzite junctions, all with GaN or ZnO as one side, changes in the barrier for holes were worse than predicting none. That comes from ScAlN on GaN, which missed a second-hand value (Jin et al., 2020, as quoted by Lonergan et al., 2026) by 0.79 eV. Our DFT code gives the same barrier within 0.01, and the cause is unchecked. Scandium was left out of these rules after that was seen. The other nine missed by 0.07 on average, where their measured barriers average only 0.11 and none is over 0.25, so they miss the bar too. Of four barriers for electrons, two came out at about half the measured value, and one at over twice it. Larger barriers are unchecked, and the gaps weren't scored.", "properties": {"barrier for electrons": {"bar": "missed, with only four measured junctions against the six needed, which were 0.18 eV off on barriers that average 0.33", "least_change_taken_as_resolved": "0.35 eV"}, "barrier for holes": {"bar": "missed, with an error in a change of 0.25 eV, or 0.09 without one junction with scandium, where predicting no change has 0.17 and the bar is half of that", "least_change_taken_as_resolved": "0.35 eV"}}, "failed": {"barrier for holes, counting one junction with scandium, which was then left out of the family": "an error in a change of 0.25 eV, against a bar of 0.09 and 0.17 for predicting no change"}}, "limits": "The atoms are at rest and the interfaces abrupt. Each layer is taken as coherent and uniform, whether or not it could be grown so. This method's gaps are mostly too small, by up to about 0.3 eV in cubic III–V compounds, 0.5 in cubic II–VI ones and 0.9 in ZnO, so it can close a narrow gap that is really open. On this polar face the layers' polarisation gives them fields. The barriers are the steps at the interfaces, without those. An alloy's small cell can split its top valence bands without any strain, which lifts its valence edge. The small cell also mixes the valleys, so the conduction edge can lie 0.3 eV above the cell's lowest level, and is then uncertain by about 0.1. The line-up is the mean over two cuts of the alloy's cell, of which the first is shown.", "definition": "A barrier is the step in energy that a carrier meets in passing from the first layer into the second, as the mean of the superlattice's two interfaces. For electrons it is the second layer's conduction edge less the first's, and for holes the first layer's valence edge less the second's.", "barriers_eV": {"HSE06": {"electrons": -1.014, "holes": -0.34}, "HSE06 with spin–orbit coupling": {"electrons": -1.014, "holes": -0.344}}, "alignment_as_calculated": "of type I, with both carriers in the second layer, though its smaller barrier is near enough to zero for the method's error to change the type", "fields_along_0001_in_the_superlattices_layers_MV_per_cm": [4.6, -4.5], "first_layer": {"material": "Al0.9375Ga0.0625N", "cell": "one special quasirandom structure of 32 atoms", "unstrained_a_by_Vegards_law_A": 3.107, "mean_strain_in_plane_percent": 2.41, "strain_along_growth_axis_percent": -1.36, "mean_tensile_stress_in_plane_GPa": 10.8, "mean_bond_lengths_A": {"Al–N": 1.912, "Ga–N": 1.963}, "band_gap_eV": {"HSE06": 4.93, "HSE06 with spin–orbit coupling": 4.93}, "HSE06_valleys_above_conduction_edge_eV": {"Γ": [0.0], "U": [1.12, 1.12, 1.12], "K": [1.41], "M": [1.65, 1.65, 1.65]}, "r2SCAN_splitting_of_top_two_valence_bands_by_strain_and_the_cells_low_symmetry_eV": 0.452, "structure_before_relaxing": {"cell_A": [[6.364, 0.0, 0.0], [-3.182, 5.511, 0.0], [0.0, 0.0, 9.824]], "symbols": ["Al", "N", "Al", "N", "Al", "N", "Al", "N", "Al", "N", "Al", "N", "Al", "N", "Al", "N", "Al", "N", "Al", "N", "Al", "N", "Al", "N", "Al", "N", "Al", "N", "Al", "N", "Ga", "N"], "positions_A": [[0.0, 1.837, 1.228], [0.0, 1.837, 3.07], [1.591, 0.919, 3.684], [1.591, 0.919, 0.614], [0.0, 1.837, 6.14], [0.0, 1.837, 7.982], [1.591, 0.919, 8.596], [1.591, 0.919, 5.526], [-1.591, 4.593, 1.228], [-1.591, 4.593, 3.07], [0.0, 3.674, 3.684], [0.0, 3.674, 0.614], [-1.591, 4.593, 6.14], [-1.591, 4.593, 7.982], [0.0, 3.674, 8.596], [0.0, 3.674, 5.526], [3.182, 1.837, 1.228], [3.182, 1.837, 3.07], [4.773, 0.919, 3.684], [4.773, 0.919, 0.614], [3.182, 1.837, 6.14], [3.182, 1.837, 7.982], [4.773, 0.919, 8.596], [4.773, 0.919, 5.526], [1.591, 4.593, 1.228], [1.591, 4.593, 3.07], [3.182, 3.674, 3.684], [3.182, 3.674, 0.614], [1.591, 4.593, 6.14], [1.591, 4.593, 7.982], [3.182, 3.674, 8.596], [3.182, 3.674, 5.526]]}, "structure_after_relaxing": {"cell_A": [[6.364, 0.0, 0.0], [-3.182, 5.511, 0.0], [0.0, 0.0, 9.831]], "symbols": ["Al", "N", "Al", "N", "Al", "N", "Al", "N", "Al", "N", "Al", "N", "Al", "N", "Al", "N", "Al", "N", "Al", "N", "Al", "N", "Al", "N", "Al", "N", "Al", "N", "Al", "N", "Ga", "N"], "positions_A": [[0.0, 1.837, 1.197], [0.0, 1.837, 3.101], [1.589, 0.92, 3.656], [1.591, 0.918, 0.647], [0.0, 1.837, 6.111], [0.0, 1.837, 8.022], [1.591, 0.919, 8.57], [1.588, 0.92, 5.556], [-1.586, 4.596, 1.208], [-1.588, 4.595, 3.11], [0.0, 3.672, 3.656], [0.0, 3.675, 0.647], [-1.589, 4.594, 6.1], [-1.556, 4.613, 8.0], [-0.0, 3.674, 8.57], [0.0, 3.671, 5.556], [3.182, 1.831, 1.208], [3.182, 1.833, 3.11], [4.775, 0.92, 3.656], [4.773, 0.918, 0.647], [3.182, 1.835, 6.1], [3.182, 1.796, 8.0], [4.773, 0.919, 8.57], [4.776, 0.92, 5.556], [1.586, 4.596, 1.208], [1.588, 4.595, 3.11], [3.182, 3.674, 3.651], [3.182, 3.674, 0.704], [1.589, 4.594, 6.1], [1.556, 4.613, 8.0], [3.182, 3.674, 8.572], [3.182, 3.674, 5.557]]}}, "second_layer": {"material": "Al0.1875Ga0.8125N", "cell": "one special quasirandom structure of 32 atoms", "unstrained_a_by_Vegards_law_A": 3.167, "mean_strain_in_plane_percent": 0.47, "strain_along_growth_axis_percent": -0.15, "mean_tensile_stress_in_plane_GPa": 2.3, "mean_bond_lengths_A": {"Al–N": 1.901, "Ga–N": 1.951}, "band_gap_eV": {"HSE06": 3.575, "HSE06 with spin–orbit coupling": 3.572}, "HSE06_valleys_above_conduction_edge_eV": {"Γ": [0.0], "U": [1.95, 1.97, 1.95], "K": [2.77], "M": [2.78, 2.81, 2.78]}, "r2SCAN_splitting_of_top_two_valence_bands_by_strain_and_the_cells_low_symmetry_eV": 0.005, "structure_before_relaxing": {"cell_A": [[6.364, 0.0, 0.0], [-3.182, 5.511, 0.0], [0.0, 0.0, 10.255]], "symbols": ["Al", "N", "Ga", "N", "Ga", "N", "Ga", "N", "Ga", "N", "Ga", "N", "Ga", "N", "Ga", "N", "Al", "N", "Ga", "N", "Ga", "N", "Ga", "N", "Ga", "N", "Al", "N", "Ga", "N", "Ga", "N"], "positions_A": [[0.0, 1.837, 1.282], [0.0, 1.837, 3.205], [1.591, 0.919, 3.846], [1.591, 0.919, 0.641], [0.0, 1.837, 6.409], [0.0, 1.837, 8.332], [1.591, 0.919, 8.973], [1.591, 0.919, 5.768], [-1.591, 4.593, 1.282], [-1.591, 4.593, 3.205], [0.0, 3.674, 3.846], [0.0, 3.674, 0.641], [-1.591, 4.593, 6.409], [-1.591, 4.593, 8.332], [0.0, 3.674, 8.973], [0.0, 3.674, 5.768], [3.182, 1.837, 1.282], [3.182, 1.837, 3.205], [4.773, 0.919, 3.846], [4.773, 0.919, 0.641], [3.182, 1.837, 6.409], [3.182, 1.837, 8.332], [4.773, 0.919, 8.973], [4.773, 0.919, 5.768], [1.591, 4.593, 1.282], [1.591, 4.593, 3.205], [3.182, 3.674, 3.846], [3.182, 3.674, 0.641], [1.591, 4.593, 6.409], [1.591, 4.593, 8.332], [3.182, 3.674, 8.973], [3.182, 3.674, 5.768]]}, "structure_after_relaxing": {"cell_A": [[6.364, 0.0, 0.0], [-3.182, 5.511, 0.0], [0.0, 0.0, 10.269]], "symbols": ["Al", "N", "Ga", "N", "Ga", "N", "Ga", "N", "Ga", "N", "Ga", "N", "Ga", "N", "Ga", "N", "Al", "N", "Ga", "N", "Ga", "N", "Ga", "N", "Ga", "N", "Al", "N", "Ga", "N", "Ga", "N"], "positions_A": [[-0.0, 1.835, 1.272], [-0.0, 1.837, 3.161], [1.592, 0.925, 3.822], [1.594, 0.958, 0.695], [0.0, 1.835, 6.41], [-0.0, 1.834, 8.36], [1.593, 0.921, 8.998], [1.591, 0.921, 5.773], [-1.593, 4.591, 1.283], [-1.626, 4.573, 3.236], [-0.0, 3.668, 3.833], [0.0, 3.636, 0.672], [-1.598, 4.591, 6.399], [-1.593, 4.596, 8.357], [-0.0, 3.674, 8.986], [0.0, 3.672, 5.783], [3.182, 1.838, 1.283], [3.182, 1.879, 3.182], [4.772, 0.925, 3.822], [4.77, 0.958, 0.695], [3.182, 1.842, 6.401], [3.182, 1.837, 8.351], [4.771, 0.921, 8.998], [4.773, 0.921, 5.773], [1.593, 4.591, 1.283], [1.626, 4.573, 3.236], [3.182, 3.668, 3.828], [3.182, 3.633, 0.667], [1.598, 4.591, 6.399], [1.593, 4.596, 8.357], [3.182, 3.672, 8.988], [3.182, 3.671, 5.726]]}}, "superlattice_before_relaxing": {"cell_A": [[6.364, 0.0, 0.0], [-3.182, 5.511, 0.0], [0.0, 0.0, 30.149]], "symbols": ["Al", "N", "Al", "N", "Al", "N", "Al", "N", "Al", "N", "Al", "N", "Al", "N", "Al", "N", "Al", "N", "Al", "N", "Al", "N", "Al", "N", "Al", "N", "Al", "N", "Al", "N", "Ga", "N", "Al", "N", "Al", "N", "Al", "N", "Al", "N", "Al", "N", "Al", "N", "Al", "N", "Al", "N", "Al", "N", "Ga", "N", "Ga", "N", "Ga", "N", "Ga", "N", "Ga", "N", "Ga", "N", "Ga", "N", "Al", "N", "Ga", "N", "Ga", "N", "Ga", "N", "Ga", "N", "Al", "N", "Ga", "N", "Ga", "N", "Al", "N", "Ga", "N", "Ga", "N", "Ga", "N", "Al", "N", "Ga", "N", "Ga", "N", "Al", "N"], "positions_A": [[0.0, 1.837, 1.197], [0.0, 1.837, 3.101], [1.589, 0.92, 3.656], [1.591, 0.918, 0.647], [0.0, 1.837, 6.111], [0.0, 1.837, 8.022], [1.591, 0.919, 8.57], [1.588, 0.92, 5.556], [-1.586, 4.596, 1.208], [-1.588, 4.595, 3.11], [0.0, 3.672, 3.656], [0.0, 3.675, 0.647], [-1.589, 4.594, 6.1], [-1.556, 4.613, 8.0], [0.0, 3.674, 8.57], [0.0, 3.671, 5.556], [3.182, 1.831, 1.208], [3.182, 1.833, 3.11], [4.775, 0.92, 3.656], [4.773, 0.918, 0.647], [3.182, 1.835, 6.1], [3.182, 1.796, 8.0], [4.773, 0.919, 8.57], [4.776, 0.92, 5.556], [1.586, 4.596, 1.208], [1.588, 4.595, 3.11], [3.182, 3.674, 3.651], [3.182, 3.674, 0.704], [1.589, 4.594, 6.1], [1.556, 4.613, 8.0], [3.182, 3.674, 8.572], [3.182, 3.674, 5.557], [0.0, 1.837, 11.028], [0.0, 1.837, 12.932], [1.589, 0.92, 13.486], [1.591, 0.918, 10.478], [-1.586, 4.596, 11.039], [-1.588, 4.595, 12.941], [0.0, 3.672, 13.486], [0.0, 3.675, 10.478], [3.182, 1.831, 11.039], [3.182, 1.833, 12.941], [4.775, 0.92, 13.486], [4.773, 0.918, 10.478], [1.586, 4.596, 11.039], [1.588, 4.595, 12.941], [3.182, 3.674, 13.481], [3.182, 3.674, 10.535], [-0.0, 1.835, 16.017], [-0.0, 1.837, 17.907], [1.592, 0.925, 18.568], [1.594, 0.958, 15.44], [0.0, 1.835, 21.156], [-0.0, 1.834, 23.106], [1.593, 0.921, 23.744], [1.591, 0.921, 20.519], [-1.593, 4.591, 16.029], [-1.626, 4.573, 17.982], [-0.0, 3.668, 18.579], [0.0, 3.636, 15.418], [-1.598, 4.591, 21.145], [-1.593, 4.596, 23.103], [-0.0, 3.674, 23.732], [-0.0, 3.672, 20.529], [3.182, 1.838, 16.029], [3.182, 1.879, 17.927], [4.772, 0.925, 18.568], [4.77, 0.958, 15.44], [3.182, 1.842, 21.147], [3.182, 1.837, 23.097], [4.771, 0.921, 23.744], [4.773, 0.921, 20.519], [1.593, 4.591, 16.029], [1.626, 4.573, 17.982], [3.182, 3.668, 18.574], [3.182, 3.633, 15.413], [1.598, 4.591, 21.145], [1.593, 4.596, 23.103], [3.182, 3.672, 23.734], [3.182, 3.671, 20.472], [-0.0, 1.835, 26.286], [-0.0, 1.837, 28.176], [1.592, 0.925, 28.836], [1.594, 0.958, 25.709], [-1.593, 4.591, 26.298], [-1.626, 4.573, 28.251], [-0.0, 3.668, 28.848], [0.0, 3.636, 25.687], [3.182, 1.838, 26.297], [3.182, 1.879, 28.196], [4.772, 0.925, 28.836], [4.77, 0.958, 25.709], [1.593, 4.591, 26.298], [1.626, 4.573, 28.251], [3.182, 3.668, 28.843], [3.182, 3.633, 25.682]]}, "superlattice_after_relaxing": {"cell_A": [[6.364, 0.0, 0.0], [-3.182, 5.511, 0.0], [0.0, 0.0, 30.149]], "symbols": ["Al", "N", "Al", "N", "Al", "N", "Al", "N", "Al", "N", "Al", "N", "Al", "N", "Al", "N", "Al", "N", "Al", "N", "Al", "N", "Al", "N", "Al", "N", "Al", "N", "Al", "N", "Ga", "N", "Al", "N", "Al", "N", "Al", "N", "Al", "N", "Al", "N", "Al", "N", "Al", "N", "Al", "N", "Al", "N", "Ga", "N", "Ga", "N", "Ga", "N", "Ga", "N", "Ga", "N", "Ga", "N", "Ga", "N", "Al", "N", "Ga", "N", "Ga", "N", "Ga", "N", "Ga", "N", "Al", "N", "Ga", "N", "Ga", "N", "Al", "N", "Ga", "N", "Ga", "N", "Ga", "N", "Al", "N", "Ga", "N", "Ga", "N", "Al", "N"], "positions_A": [[-0.0, 1.836, 1.208], [-0.0, 1.836, 3.097], [1.59, 0.918, 3.654], [1.59, 0.921, 0.655], [-0.0, 1.837, 6.115], [-0.0, 1.838, 8.02], [1.59, 0.919, 8.585], [1.59, 0.919, 5.548], [-1.597, 4.589, 1.192], [-1.594, 4.591, 3.091], [-0.0, 3.674, 3.651], [-0.0, 3.67, 0.661], [-1.588, 4.594, 6.109], [-1.555, 4.613, 8.003], [-0.0, 3.674, 8.587], [-0.0, 3.673, 5.546], [3.182, 1.843, 1.198], [3.182, 1.84, 3.094], [4.774, 0.918, 3.654], [4.773, 0.921, 0.655], [3.182, 1.834, 6.109], [3.182, 1.796, 8.002], [4.774, 0.919, 8.585], [4.774, 0.919, 5.548], [1.597, 4.589, 1.192], [1.594, 4.591, 3.091], [3.182, 3.674, 3.66], [3.182, 3.67, 0.604], [1.588, 4.594, 6.109], [1.555, 4.613, 8.003], [3.182, 3.675, 8.591], [3.182, 3.674, 5.556], [-0.0, 1.836, 11.054], [0.0, 1.835, 12.952], [1.592, 0.922, 13.525], [1.591, 0.919, 10.486], [-1.585, 4.598, 11.065], [-1.587, 4.598, 12.961], [0.0, 3.672, 13.517], [-0.0, 3.675, 10.489], [3.182, 1.829, 11.061], [3.182, 1.83, 12.954], [4.772, 0.922, 13.525], [4.773, 0.919, 10.486], [1.585, 4.598, 11.065], [1.587, 4.598, 12.961], [3.182, 3.671, 13.505], [3.182, 3.675, 10.547], [0.0, 1.835, 16.003], [0.0, 1.837, 17.902], [1.592, 0.925, 18.55], [1.593, 0.958, 15.426], [0.0, 1.835, 21.145], [0.0, 1.834, 23.109], [1.593, 0.921, 23.735], [1.591, 0.921, 20.516], [-1.595, 4.591, 16.016], [-1.626, 4.572, 17.98], [0.0, 3.668, 18.563], [-0.0, 3.635, 15.407], [-1.598, 4.591, 21.132], [-1.593, 4.595, 23.104], [0.0, 3.674, 23.725], [0.0, 3.671, 20.527], [3.182, 1.84, 16.011], [3.182, 1.879, 17.92], [4.772, 0.925, 18.55], [4.771, 0.958, 15.426], [3.182, 1.842, 21.134], [3.182, 1.837, 23.098], [4.771, 0.921, 23.735], [4.773, 0.921, 20.516], [1.595, 4.591, 16.016], [1.626, 4.572, 17.98], [3.182, 3.667, 18.561], [3.182, 3.633, 15.395], [1.598, 4.591, 21.132], [1.593, 4.595, 23.104], [3.182, 3.672, 23.727], [3.182, 3.671, 20.469], [0.0, 1.835, 26.281], [0.0, 1.837, 28.18], [1.592, 0.925, 28.836], [1.594, 0.958, 25.715], [-1.594, 4.592, 26.293], [-1.627, 4.572, 28.259], [0.0, 3.668, 28.846], [-0.0, 3.637, 25.693], [3.182, 1.838, 26.293], [3.182, 1.88, 28.202], [4.772, 0.925, 28.836], [4.77, 0.958, 25.715], [1.594, 4.592, 26.293], [1.627, 4.572, 28.259], [3.182, 3.667, 28.842], [3.182, 3.633, 25.688]]}, "run_times": ["r²SCAN+rVV10 relaxation of a strained layer in VASP, 2 runs (32 atoms): 912 to 2,095 s each on 16 vCPUs (AMD EPYC, Intel Xeon).", "r²SCAN and HSE06 levels of a strained layer in VASP, 2 runs (32 atoms): 919 to 1,889 s each on 16 vCPUs (AMD EPYC).", "r²SCAN levels of a strained layer, without and with spin–orbit coupling, in VASP, 2 runs (32 atoms): 370 to 968 s each on 16 vCPUs (Intel Xeon).", "r²SCAN relaxation of the superlattice in VASP, 2 runs (96 atoms): 1,107 to 1,121 s each on 60 vCPUs (AMD EPYC, Intel Xeon)."]}